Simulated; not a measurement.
{"material": "amorphous Al₈₆Mg₁₄ oxide", "family": "amorphous high-κ oxides", "design": {"base": "Al", "second": "Mg", "second_percent": 14, "third": null, "third_percent": 0, "fourth": null, "fourth_percent": 0, "nitrogen": 0}, "nominal_atomic_percent": {"Al": 35.39, "Mg": 5.76, "O": 58.85}, "method": "One cell of this glass, which learned potentials quenched from the melt and DFT then relaxed. One cell's values scatter about the glass's. Springs kept the hot anions from pairing. So fast a quench leaves more disorder than a real glass has, and the composition may really crystallise or unmix. VASP then calculated the cells in r²SCAN+rVV10 at one k-point, without spin. A learned potential proposes how the ions follow a strain or a field, and directions in which it slides are pinned. That can leave one cell's modulus a fifth too high. The moduli are Voigt's averages, an upper bound. Neighbours are counted within 1.32 times the cation's usual distance to its three nearest anions, and their means are over the cations. The mean bond length averages each kind of bond's median. The formation energy is from the elements' crystals and molecules, with no correction. The electrons' responses are plain r²SCAN's. The spectrum is of independent electrons on a finer mesh, with the empty bands raised by HSE06's shift. Tauc's line is fitted where α is 30,000 to 200,000 per cm, and no gap is given where it ends well below the cells' lowest transitions. The index is at 633 nm, from ε∞ in a finite field, with that spectrum's dispersion.", "check_against_measurements": {"summary": "Against measurements on dense films and bulk glasses of oxides and oxynitrides, this method's mean error, and its root-mean-square error in a change, were: density 1% low and 5% (45 cases); Young's modulus 18% low and 21% (29 cases); index 1% high and 3% (34 cases); dielectric constant κ 3% low and 37% (76 cases); Tauc gap 13% low and 23% (31 cases, and 1 with no value). Over amorphous materials of all sorts, they were 1% high and 2% for 50 bond lengths, and 1% high and 13% for 53 coordination numbers. No formation energy or thermal conductivity was compared.", "properties": {"density": {"bar": "met", "least_change_taken_as_resolved": "12%"}, "Young's modulus": {"bar": "missed, with an error in a change of 21% (23% among films), against a bar of 11% and 64% for predicting no change", "least_change_taken_as_resolved": "26%"}, "refractive index": {"bar": "missed, with an error in a change of 4.1% among films, against a bar of 3.5% and 19% for predicting no change", "least_change_taken_as_resolved": "7%"}, "dielectric constant κ": {"bar": "missed, with an error in a change of 37% (45% among films), against a bar of 15% and 90% for predicting no change", "least_change_taken_as_resolved": "57%"}, "Tauc gap": {"bar": "missed, with an error in a change of 23%, against a bar of 9% and 39% for predicting no change", "least_change_taken_as_resolved": "26%"}, "mean bond length": {"bar": "missed, with an error in a change of 2.7% among films, against a bar of 2% and 22% for predicting no change", "least_change_taken_as_resolved": "4%"}, "mean coordination number": {"bar": "missed, with an error in a change of 13% (15% among films), against a bar of 10% and 69% for predicting no change", "least_change_taken_as_resolved": "17%"}}}, "atoms_in_the_cell": {"Al": 36, "Mg": 5, "O": 59}, "density_g_per_cm3": 3.152, "youngs_modulus_gpa": 135.398, "mean_coordination": 4.439, "mean_bond_length_angstrom": 1.817, "formation_energy_ev_per_atom": -3.199, "bulk_modulus_gpa": 111.491, "shear_modulus_gpa": 52.173, "failures": [], "structure_from_the_learned_potential": {"cubic_cell_side_angstrom": 10.25, "positions_angstrom": {"Al": [[5.026, 10.114, 5.673], [3.41, 0.838, 7.373], [10.009, 8.346, 2.013], [2.451, 7.854, 6.609], [6.467, 4.779, 8.617], [5.195, 1.901, 9.659], [3.858, 6.856, 8.595], [6.319, 7.295, 6.824], [8.728, 6.699, 3.595], [1.758, 9.436, 9.597], [9.674, 7.59, 6.403], [1.851, 6.605, 0.713], [0.174, 0.251, 7.427], [0.705, 3.222, 6.035], [7.837, 3.256, 0.333], [3.366, 4.651, 2.969], [7.728, 0.091, 0.386], [6.605, 4.443, 3.053], [10.166, 1.202, 1.19], [2.534, 9.124, 3.686], [0.865, 3.044, 3.056], [3.639, 1.784, 4.038], [6.091, 9.325, 8.484], [9.17, 8.124, 9.401], [3.404, 3.763, 8.121], [7.323, 9.708, 3.422], [4.206, 8.171, 1.086], [8.475, 2.836, 7.838], [1.604, 4.107, 0.454], [10.154, 0.349, 4.416], [7.94, 4.875, 6.073], [5.981, 1.849, 2.248], [4.235, 5.52, 5.698], [5.966, 2.849, 5.675], [7.903, 0.168, 6.23], [7.242, 6.844, 1.077]], "Mg": [[1.208, 5.981, 4.342], [5.109, 7.634, 3.642], [3.103, 0.785, 1.224], [10.073, 5.215, 8.413], [4.721, 4.878, 0.37]], "O": [[5.423, 7.645, 8.345], [3.396, 7.97, 2.657], [9.661, 9.374, 6.191], [9.285, 9.859, 1.309], [8.324, 8.322, 3.181], [0.456, 3.141, 1.318], [8.805, 1.165, 7.501], [8.621, 1.679, 0.241], [4.141, 2.132, 8.278], [3.186, 0.402, 3.116], [7.032, 4.1, 4.739], [1.842, 3.707, 7.273], [4.653, 5.058, 8.546], [0.769, 9.247, 3.57], [6.658, 5.626, 10.223], [2.457, 8.084, 8.391], [2.682, 3.027, 3.244], [8.71, 6.404, 5.342], [7.537, 5.851, 2.638], [0.01, 9.412, 8.884], [3.147, 5.646, 4.345], [4.989, 4.779, 2.394], [9.43, 7.015, 8.035], [1.027, 5.516, 9.846], [0.587, 4.056, 4.458], [1.017, 7.159, 5.891], [3.22, 8.829, 5.325], [2.164, 5.198, 1.823], [4.682, 1.9, 1.093], [1.871, 0.367, 7.935], [6.262, 0.557, 9.48], [7.198, 3.16, 1.998], [3.385, 6.389, 6.925], [8.351, 0.412, 4.506], [7.061, 8.927, 6.853], [3.08, 3.707, 9.942], [3.596, 9.492, 0.128], [7.567, 8.881, 9.542], [5.556, 6.684, 5.341], [0.115, 1.483, 3.041], [6.362, 1.125, 6.04], [3.709, 1.18, 5.658], [7.15, 5.852, 7.344], [5.818, 9.357, 4.288], [5.841, 7.8, 1.646], [5.339, 2.292, 3.836], [4.532, 3.85, 6.075], [1.398, 0.715, 0.392], [1.183, 8.195, 0.778], [6.827, 0.348, 1.984], [3.614, 6.708, 0.163], [8.933, 7.3, 0.723], [6.265, 3.28, 9.704], [4.673, 9.859, 7.412], [0.089, 6.73, 2.955], [9.431, 3.962, 6.743], [8.713, 3.957, 9.204], [0.537, 1.443, 5.786], [6.973, 3.452, 7.173]]}}, "structure_relaxed_by_dft": {"cubic_cell_side_angstrom": 10.238, "positions_angstrom": {"Al": [[5.048, 10.103, 5.667], [3.409, 0.828, 7.36], [10.001, 8.343, 2.017], [2.441, 7.839, 6.607], [6.46, 4.769, 8.607], [5.185, 1.896, 9.646], [3.855, 6.845, 8.589], [6.315, 7.284, 6.813], [8.72, 6.691, 3.594], [1.752, 9.431, 9.583], [9.656, 7.578, 6.399], [1.85, 6.603, 0.712], [0.176, 0.245, 7.417], [0.696, 3.218, 6.025], [7.834, 3.268, 0.336], [3.355, 4.645, 2.966], [7.72, 0.088, 0.384], [6.597, 4.443, 3.056], [10.142, 1.207, 1.185], [2.531, 9.107, 3.684], [0.849, 3.046, 3.046], [3.626, 1.78, 4.032], [6.086, 9.314, 8.477], [9.163, 8.106, 9.394], [3.4, 3.755, 8.104], [7.316, 9.696, 3.413], [4.204, 8.171, 1.081], [8.457, 2.833, 7.833], [1.603, 4.1, 0.443], [10.145, 0.351, 4.404], [7.925, 4.868, 6.071], [5.972, 1.85, 2.252], [4.224, 5.509, 5.692], [5.954, 2.843, 5.673], [7.905, 0.167, 6.22], [7.238, 6.83, 1.077]], "Mg": [[1.203, 5.972, 4.341], [5.103, 7.61, 3.628], [3.089, 0.799, 1.219], [10.073, 5.206, 8.39], [4.719, 4.87, 0.371]], "O": [[5.419, 7.635, 8.334], [3.393, 7.958, 2.65], [9.648, 9.36, 6.181], [9.274, 9.846, 1.302], [8.323, 8.314, 3.176], [0.443, 3.148, 1.309], [8.802, 1.167, 7.49], [8.605, 1.682, 0.243], [4.135, 2.124, 8.265], [3.178, 0.398, 3.109], [7.027, 4.084, 4.737], [1.824, 3.709, 7.274], [4.65, 5.05, 8.542], [0.767, 9.237, 3.563], [6.656, 5.599, 10.224], [2.452, 8.073, 8.387], [2.666, 3.023, 3.239], [8.688, 6.399, 5.341], [7.522, 5.852, 2.643], [0.007, 9.396, 8.869], [3.137, 5.64, 4.342], [4.982, 4.781, 2.401], [9.415, 7.001, 8.028], [1.041, 5.513, 9.818], [0.575, 4.056, 4.451], [1.01, 7.13, 5.896], [3.201, 8.808, 5.322], [2.167, 5.193, 1.813], [4.676, 1.904, 1.094], [1.868, 0.369, 7.924], [6.25, 0.551, 9.476], [7.182, 3.163, 1.996], [3.379, 6.377, 6.922], [8.345, 0.41, 4.494], [7.051, 8.918, 6.834], [3.086, 3.698, 9.931], [3.584, 9.494, 0.128], [7.563, 8.867, 9.523], [5.55, 6.664, 5.332], [0.107, 1.482, 3.029], [6.37, 1.128, 6.025], [3.715, 1.17, 5.648], [7.14, 5.844, 7.34], [5.81, 9.334, 4.275], [5.838, 7.792, 1.638], [5.326, 2.29, 3.838], [4.516, 3.839, 6.078], [1.389, 0.728, 0.38], [1.18, 8.192, 0.775], [6.818, 0.351, 1.981], [3.614, 6.704, 0.166], [8.924, 7.283, 0.725], [6.268, 3.264, 9.684], [4.681, 9.849, 7.4], [0.094, 6.723, 2.952], [9.412, 3.956, 6.728], [8.715, 3.956, 9.191], [0.546, 1.438, 5.766], [6.956, 3.451, 7.166]]}}, "run_times": ["melt and quench on the learned potential PET-MAD-S 1.6, 6 runs (100 to 102 atoms): 6,402 to 7,022 s each on 4 vCPUs (AMD EPYC).", "r²SCAN+rVV10 relaxation in VASP, 6 runs (100 to 102 atoms): 191 to 325 s each on 16 vCPUs (AMD EPYC, Intel Xeon).", "r²SCAN response to a field in VASP, 4 runs (102 atoms): 488 to 923 s each on 16 vCPUs (AMD EPYC).", "r²SCAN+rVV10 force constants in VASP, 4 runs (102 atoms): 385 to 574 s each on 16 vCPUs (AMD EPYC, Intel Xeon).", "r²SCAN+rVV10 elastic constants in VASP, 6 runs (100 to 102 atoms): 475 to 959 s each on 16 vCPUs (AMD EPYC, Intel Xeon).", "HSE06 levels in VASP, 4 runs (102 atoms): 101 to 184 s each on 16 vCPUs (AMD EPYC, Intel Xeon).", "r²SCAN optical spectrum in VASP, 4 runs (102 atoms): 350 to 486 s each on 16 vCPUs (AMD EPYC, Intel Xeon)."]}